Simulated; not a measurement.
{"formula": "Tl2CdSnSe4", "space_group": "I-42m", "property": "an insulator's quasiparticle gap, as photoemission measures it", "method": {"name": "G₀W₀, starting from the crystal as relaxed in r²SCAN+rVV10", "program": "dft", "settings": {"start": "HSE06"}, "as_run": ["G₀W₀ from HSE06, by the DFT code, on the structure that r²SCAN+rVV10 relaxed in the DFT code, with the screening's full dependence on frequency and without spin–orbit coupling or phonons."], "by_quantity": ["band gap, least direct gap: G₀W₀ from HSE06"], "in_general": "One step of many-body perturbation theory corrects a starting functional's band edges for screened exchange and correlation. Excitons, phonons and spin–orbit coupling, which usually lower absorption edges, are left out. Started from r²SCAN it averaged 0.1 eV above 24 simple solids' measured gaps, and started from HSE06 0.3, scattering by 0.2. From r²SCAN, shallow filled d levels left gaps too narrow, by 1.4 eV in CuCl and 0.5 in ZnO, probably partly because our basis is incomplete. The DFT code calculates the quasiparticle levels. Our own scripts extrapolate them in plane waves and k-points, interpolate the corrections onto the crystal's denser bands, and for heavy atoms may estimate spin–orbit coupling from its effect in r²SCAN."}, "notes": ["G₀W₀ from HSE06, by the DFT code, on the structure that r²SCAN+rVV10 relaxed in the DFT code, with the screening's full dependence on frequency and without spin–orbit coupling or phonons."], "structure": {"cell": {"a": 8.045, "c": 6.885}, "sites": [["Tl", "4c", 0, 0.5, 0], ["Cd", "2a", 0, 0, 0], ["Sn", "2b", 0, 0, 0.5], ["Se", "8i", 0.1739, 0.1739, 0.2655]], "relaxed_in": "r²SCAN+rVV10", "starting_structure": "a calculated one, made by putting other elements into a structure from the Materials Project or the Crystallography Open Database and relaxing it with the learned potential PET-OMat"}, "values": {"band_gap_by_G₀W₀_from_HSE06_in_eV": 1.65, "least_direct_gap_by_G₀W₀_from_HSE06_in_eV": 1.65, "excess_of_the_least_direct_gap_over_the_band_gap_by_G₀W₀_from_HSE06_in_eV": 0}, "notes_on_the_results": {"notes": ["Band gap by G₀W₀: 1.65 eV, direct, at the zone-boundary point k = (1, 0, 0). Here k is in the reciprocal axes of the conventional cell.", "In HSE06, G₀W₀'s two edge states lie 1.11 eV apart. With bare exact exchange in place of HSE06's exchange and correlation they would lie 5.5 eV apart, so screening takes back 3.8 eV. The quasiparticles' weights Z are 0.79 at the top and 0.82 at the bottom.", "Convergence: 64 k-points, with the screening and the empty bands cut off at 100 eV, give an unconverged 1.42 eV. Extrapolating the mesh, from 32 and 64 points, changes that by −0.02 eV. Extrapolating the basis, by runs with harder PAW files and cutoffs of up to 260 eV on a coarser mesh, from r²SCAN, and by a remainder that is fitted to higher cutoffs in small cells, changes it by +0.25 eV. The numerical error is about ±0.06 eV, mostly from the basis.", "Spin–orbit coupling narrows r²SCAN's gap by 0.23 eV."], "on_the_method": {"caveats": ["The numerical error is about ±0.06 eV, mostly from the basis."], "uncertainty_of_the_calculation": {"band gap": "0.06 eV"}}}, "run_times": {"this_calculation": ["G₀W₀@HSE06 quasiparticle energies with their ground state, 2 runs (8 atoms, 568 bands, 100 eV screening cutoff): 64 s (32 k-points) and 91 s (4×4×4 k-mesh) on 16 vCPUs (AMD EPYC).", "G₀W₀@r²SCAN quasiparticle energies with their ground state, 3 runs (8 atoms, 4 k-points): from 17 s (568 bands, 100 eV screening cutoff) to 61 s (1,146 bands, 165 eV screening cutoff) on 4 vCPUs (AMD EPYC), summing to 1.8 min.", "G₀W₀@r²SCAN quasiparticle energies with their ground state (8 atoms, 4 k-points, 2,195 bands, 260 eV screening cutoff): 79 s on 16 vCPUs (AMD EPYC).", "r²SCAN single point, 2 runs (8 atoms): 10 s (45 k-points) and 12 s (192 k-points) on 4 vCPUs (AMD EPYC).", "r²SCAN single point with band energies, 2 runs (8 atoms, 5×5×5 k-mesh): 12 s (bands at 3 k-points) and 16 s (bands at 59 k-points) on 4 vCPUs (AMD EPYC).", "r²SCAN+SOC single point with band energies (8 atoms, 4×4×4 k-mesh, with a search for the band edges over many further k-points): 25 s on 16 vCPUs (AMD EPYC).", "Together these used 80 vCPU-minutes."]}}